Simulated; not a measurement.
{"formula": "CaAgScS3", "space_group": "P2_1/m", "property": "infrared spectrum", "method": {"name": "r²SCAN, from the harmonic vibrations at Γ and the Born charges", "program": "dft", "known_error": "In our tests of r²SCAN on 200 measured infrared and Raman lines of 41 crystals, half of the frequencies were within 1.6% and nine in ten within 7%, soft ones worst, but no intensity was compared with a measurement."}, "notes": ["By symmetry, the optical modes are 12Ag + 6Bg, seen in Raman spectra alone; and 5Au + 10Bu, seen in infrared spectra alone.", "Only a few kinds of bond are examined in naming a mode's motion, so it may also stretch others.", "The lines are at their harmonic, transverse frequencies. Stability away from Γ wasn't calculated. Intensities are areas, averaged over directions and for a mole of the formula as it's written. A relative one has the largest as 100, and is null where symmetry forbids the line. Brackets give the direction of the field that is absorbed. Only the main shares of the kinetic energy are given.", "The remaining notes are on the crystal's structure and ground state.", "r²SCAN puts Cu's and Ag's filled d levels too high, so such a compound's gap is typically 0.6 to 1.1 eV too narrow, and can close."], "caution": "Some of these results are doubtful; see the notes after them.", "structure": {"cell": {"a": 7.275, "b": 3.821, "c": 9.247, "beta": 106.5}, "sites": [["Ag", "2e", 0.112, 0.25, 0.0909], ["Ca", "2e", 0.26, 0.25, 0.7899], ["Sc", "2e", 0.6886, 0.25, 0.6536], ["S", "2e", 0.0659, 0.25, 0.3445], ["S", "2e", 0.567, 0.25, 0.3654], ["S", "2e", 0.6905, 0.25, 0.9583]], "relaxed_in": "r²SCAN", "starting_structure": "a calculated one from the Open Quantum Materials Database"}, "values": {"infrared_active_lines": 15, "strongest_line_cm-1": 222, "its_intensity_km_per_mol": 698, "total_intensity_km_per_mol": 3186, "highest_polar_longitudinal_frequency_cm-1": 349, "lines": [{"frequency_cm-1": 45, "symmetry": "Bu (⊥ b)", "relative_intensity": 6, "raman_active": false, "kinetic_energy": "Ag 47%, S 26%, Ca 18%"}, {"frequency_cm-1": 58, "symmetry": "Ag", "relative_intensity": null, "raman_active": true, "kinetic_energy": "Ag 76%, S 17%"}, {"frequency_cm-1": 75, "symmetry": "Au (∥ b)", "relative_intensity": 0, "raman_active": false, "kinetic_energy": "Ag 53%, S 27%"}, {"frequency_cm-1": 85, "symmetry": "Ag", "relative_intensity": null, "raman_active": true, "kinetic_energy": "Ca 50%, Sc 26%, S 19%"}, {"frequency_cm-1": 100, "symmetry": "Bu (⊥ b)", "relative_intensity": 1, "raman_active": false, "kinetic_energy": "Ag 39%, S 34%, Ca 16%"}, {"frequency_cm-1": 100, "symmetry": "Bg", "relative_intensity": null, "raman_active": true, "kinetic_energy": "Ca 45%, S 35%, Sc 21%"}, {"frequency_cm-1": 110, "symmetry": "Bg", "relative_intensity": null, "raman_active": true, "kinetic_energy": "Ag 69%"}, {"frequency_cm-1": 122, "symmetry": "Ag", "relative_intensity": null, "raman_active": true, "kinetic_energy": "Ag 77%"}, {"frequency_cm-1": 132, "symmetry": "Bu (⊥ b)", "relative_intensity": 36, "raman_active": false, "kinetic_energy": "Ca 53%, S 29%"}, {"frequency_cm-1": 136, "symmetry": "Au (∥ b)", "relative_intensity": 5, "raman_active": false, "kinetic_energy": "Ca 68%, Sc 22%"}, {"frequency_cm-1": 137, "symmetry": "Bg", "relative_intensity": null, "raman_active": true, "kinetic_energy": "Ca 41%, S 21%, Sc 20%"}, {"frequency_cm-1": 143, "symmetry": "Ag", "relative_intensity": null, "raman_active": true, "kinetic_energy": "Ca 62%, S 20%"}, {"frequency_cm-1": 162, "symmetry": "Ag", "relative_intensity": null, "raman_active": true, "kinetic_energy": "S 71%", "motion": "stretches Sc–S"}, {"frequency_cm-1": 165, "symmetry": "Bu (⊥ b)", "relative_intensity": 94, "raman_active": false, "kinetic_energy": "S 49%, Sc 41%", "motion": "stretches Sc–S"}, {"frequency_cm-1": 172, "symmetry": "Ag", "relative_intensity": null, "raman_active": true, "kinetic_energy": "Ca 42%, S 31%, Sc 23%"}, {"frequency_cm-1": 185, "symmetry": "Au (∥ b)", "relative_intensity": 57, "raman_active": false, "kinetic_energy": "S 71%, Sc 29%", "motion": "stretches Sc–S"}, {"frequency_cm-1": 192, "symmetry": "Bg", "relative_intensity": null, "raman_active": true, "kinetic_energy": "S 55%, Sc 44%", "motion": "stretches Sc–S"}, {"frequency_cm-1": 197, "symmetry": "Bu (⊥ b)", "relative_intensity": 74, "raman_active": false, "kinetic_energy": "Ca 69%, S 30%"}, {"frequency_cm-1": 204, "symmetry": "Ag", "relative_intensity": null, "raman_active": true, "kinetic_energy": "S 62%, Ca 21%, Sc 15%"}, {"frequency_cm-1": 209, "symmetry": "Bu (⊥ b)", "relative_intensity": 5, "raman_active": false, "kinetic_energy": "S 79%, Ag 18%", "motion": "stretches Ag–S"}, {"frequency_cm-1": 222, "symmetry": "Au (∥ b)", "relative_intensity": 100, "raman_active": false, "kinetic_energy": "S 69%, Sc 25%", "motion": "stretches Sc–S"}, {"frequency_cm-1": 226, "symmetry": "Au (∥ b)", "relative_intensity": 17, "raman_active": false, "kinetic_energy": "S 89%", "motion": "stretches Ag–S"}, {"frequency_cm-1": 228, "symmetry": "Bg", "relative_intensity": null, "raman_active": true, "kinetic_energy": "S 89%", "motion": "stretches Sc–S"}, {"frequency_cm-1": 247, "symmetry": "Bu (⊥ b)", "relative_intensity": 3, "raman_active": false, "kinetic_energy": "S 77%"}, {"frequency_cm-1": 250, "symmetry": "Ag", "relative_intensity": null, "raman_active": true, "kinetic_energy": "S 80%, Sc 19%", "motion": "stretches Sc–S"}, {"frequency_cm-1": 252, "symmetry": "Ag", "relative_intensity": null, "raman_active": true, "kinetic_energy": "S 82%", "motion": "stretches Ag–S"}, {"frequency_cm-1": 254, "symmetry": "Bg", "relative_intensity": null, "raman_active": true, "kinetic_energy": "S 86%", "motion": "stretches Ag–S"}, {"frequency_cm-1": 282, "symmetry": "Ag", "relative_intensity": null, "raman_active": true, "kinetic_energy": "S 65%, Sc 21%"}, {"frequency_cm-1": 283, "symmetry": "Bu (⊥ b)", "relative_intensity": 8, "raman_active": false, "kinetic_energy": "S 91%", "motion": "stretches Sc–S"}, {"frequency_cm-1": 298, "symmetry": "Bu (⊥ b)", "relative_intensity": 32, "raman_active": false, "kinetic_energy": "S 53%, Sc 42%", "motion": "stretches Sc–S"}, {"frequency_cm-1": 306, "symmetry": "Ag", "relative_intensity": null, "raman_active": true, "kinetic_energy": "S 66%, Sc 33%", "motion": "stretches Sc–S"}, {"frequency_cm-1": 315, "symmetry": "Bu (⊥ b)", "relative_intensity": 19, "raman_active": false, "kinetic_energy": "S 66%, Sc 28%", "motion": "stretches Sc–S"}, {"frequency_cm-1": 316, "symmetry": "Ag", "relative_intensity": null, "raman_active": true, "kinetic_energy": "S 77%, Sc 17%", "motion": "stretches Sc–S and Ag–S"}]}, "ground_state": {"method": "r²SCAN", "program": "dft", "energy_above_hull_meV_per_atom": 80, "magnetic_order": "none"}, "notes_on_the_results": {"notes": ["The second strongest line, at 165 cm⁻¹, is 94% as strong as the strongest, so a small error could make them change places.", "The Born charges, as means over directions and each element's atoms, are 0.65 for Ag, 2.86 for Ca, 3.66 for Sc and −2.39 for S. A line's dipole needn't follow from the mean Born charges, since their principal values run from 0.31 to 0.94 for Ag, from 2.20 to 4.56 for Sc and from −2.97 to −1.42 for S."]}, "run_times": {"this_property": ["r²SCAN DFPT Γ-point phonons, permittivity and Born charges with their ground state (12 atoms, 96 k-points, further k-points of its own for the field's response): 1.7 min on 16 vCPUs (AMD EPYC)."]}}